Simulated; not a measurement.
{"formula": "NdPS4", "space_group": "I4_1/acd", "property": "relaxed structure and formation energy", "method": {"name": "r²SCAN", "program": "our DFT code", "known_error": "On compounds of trivalent lanthanides with 4f in the core in our tests, it missed measured volumes by 1.5% and five formation enthalpies by 0.1 eV per atom on average. Its competing phases and elements may have used any of our builds. Put on one zero, their energies agreed within 0.13 meV per atom in nine of ten, but about one magnetic run in fifty ended in another state."}, "notes": ["A learned potential took the relaxation's first steps, and DFT finished it. No distortion of lower symmetry was looked for, except any that an order of spins or orbitals brings, so the crystal may be unstable against one.", "The hull is built from a list of measured and predicted phases of these elements, in the same method. Most of those were relaxed by a learned potential and then loosely by DFT, which in a few left the potential's cell as it was.", "A label such as Nd1 counts that element's sites, in the structure's order.", "The formation energy is relative to double hcp Nd, black P (measured enthalpies usually start from red P or else from white P, which lies higher) and orthorhombic S₈.", "Nd is calculated as trivalent, with its 4f electrons held in the core, so their moment and levels are left out. Its PAW file is pslibrary's, regenerated with an added f projector that was set by agreement with VASP.", "Holding 4f in the core leaves false steps in formation energy from one lanthanide to the next. The energy above the hull mostly cancels these steps. A frozen 4f shell overstates the lanthanides' contraction. In our r²SCAN tests against measured cells, insulators' volumes were typically 2% too large with Pr or Nd and 1 to 2% too small with Dy to Tm, against 0.5% too large with Y, La or Lu.", "The gap in r²SCAN is usually too narrow, but the 4f levels that are left out, above all Pr's and Tb's, can really lie inside a wide gap, and make the real one narrower still."], "caution": "Some of these results are doubtful; see the notes after them.", "structure": {"origin_choice": 2, "cell": {"a": 10.957, "c": 19.442}, "sites": [["Nd", "8a", 0, 0.25, 0.375], ["Nd", "8b", 0, 0.25, 0.125], ["P", "16e", 0.0375, 0, 0.25], ["S", "32g", 0.0669, 0.002, 0.8368], ["S", "32g", 0.0925, 0.1131, 0.0019]], "relaxed_in": "r²SCAN", "before_relaxation": {"source": "a measured one from the Crystallography Open Database", "space_group": "I4_1/acd", "origin_choice": 2, "cell": {"a": 10.84, "c": 19.26}, "sites": [["Nd", "8a", 0, 0.25, 0.375], ["Nd", "8b", 0, 0.25, 0.125], ["P", "16e", 0.0371, 0, 0.25], ["S", "32g", 0.0692, 0.0028, 0.8367], ["S", "32g", 0.0914, 0.1113, 0.0024]]}}, "values": {"formation_energy_eV_per_atom": -1.259, "energy_above_hull_meV_per_atom": 0, "band_gap_eV": 2.66, "gap_is_direct": false, "least_direct_gap_eV": 2.68, "density_g_per_cm3": 3.45, "volume_Å3_per_atom": 24.31, "magnetic_order_without_4f_moments": "none", "dimensions_of_bonding": 3, "is_polar": false, "nearest_neighbours_Å": {"P–S": 2.04, "Nd–S": 2.91}, "neighbours": {"Nd1": "8 S (4 at 2.91 and 4 at 3.06 Å)", "Nd2": "8 S (4 at 2.95 and 4 at 3.00 Å)", "P": "4 S at 2.04 Å", "S1": "1 P at 2.04 Å and 2 Nd at 2.91 and 2.95 Å", "S2": "1 P at 2.04 Å and 2 Nd at 3.00 and 3.06 Å"}, "lowest_mixture_of_other_formulas": [{"formula": "Nd10S19", "space_group": "P4_2/n", "share_of_atoms": 0.483, "formation_energy_eV_per_atom": -2.095, "structure_is_from": "the Materials Project"}, {"formula": "P4S9", "space_group": "P2_1/c", "share_of_atoms": 0.379, "formation_energy_eV_per_atom": -0.225, "structure_is_from": "the Materials Project"}, {"formula": "P4S7", "space_group": "P2_1/c", "share_of_atoms": 0.138, "formation_energy_eV_per_atom": -0.229, "structure_is_from": "the Materials Project"}], "energy_above_that_mixture_meV_per_atom": -129}, "measured": ["Measured at an unlisted temperature: a = 10.840 Å and c = 19.260 Å (Zhurnal Neorganicheskoi Khimii 32, 2899, 1987; COD 1540827). The relaxed volume is 3.1% larger. In the measured cell, the relaxed fractional coordinates put every atom within 0.03 Å of its measured place.", "Measured: volume 23.57 Å³/atom (diffraction)."], "notes_on_the_results": {"notes": ["Through its 8 S, each Nd shares edges with 2 Nd and 4 P, and corners with 4 Nd. Through its 4 S, P shares edges with 4 Nd.", "Learned potentials relaxed some other structures of this formula and put them higher, and DFT didn't calculate them, so one may still be lower. The nearest is in space group P2_1/c, and is estimated to lie about 20 meV per atom higher.", "The relaxed crystal is itself among the listed phases, one from the Materials Project, and the Materials Project or the COD lists a sample in its space group.", "No moments survive from a start with parallel spins.", "The band gap is indirect, from the zone-boundary point k = (0, 0, 1) to a point near k = (0.27, 0.07, 1). At their nearest, the two edges' k-points lie 0.16 Å⁻¹ apart. The least direct gap lies at a point near k = (0.2, 0, 1). Here k is in the reciprocal axes of the conventional cell."]}, "run_times": {"relaxation_and_ground_state": ["The learned potential PET-OMat, first guess at the structure, which DFT may not use (48 atoms): 8 s on 4 vCPUs (AMD EPYC).", "Our DFT code, r²SCAN single point, 2 runs (48 atoms): 15 s (32 k-points) and 17 s (16 k-points, spin-polarised) on 16 vCPUs (AMD EPYC).", "Our DFT code, r²SCAN relaxation (48 atoms, 16 k-points, 5 steps): 19 s on 16 vCPUs (AMD EPYC).", "Our DFT code, r²SCAN single point with band energies, 2 runs (48 atoms, 16 k-points): 16 s (bands at 12 k-points) and 29 s (bands at 31 k-points) on 16 vCPUs (AMD EPYC).", "Together these used 26 vCPU-minutes."]}}